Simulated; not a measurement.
{"formula": "NaCa2PuBr8", "space_group": "P2/m", "property": "orbital make-up of the electronic states", "method": {"name": "r²SCAN+U (U = 1 eV on Pu), with Löwdin's projections of the states", "program": "dft", "known_error": "We haven't tested it with a U on an f shell, and without a U another choice of orbitals often changes a share by 10 to 60% of itself, and typically moves a centre by 0.1 eV, or by 0.3 for an early metal's d and 0.7 for a metal's p."}, "notes": ["The DFT code projects the states on free atoms' orbitals, made orthogonal by Löwdin's method, and our own script averages over energy, so counts and shares are approximate.", "A shell's centre is the mean energy of the middle 80% of its filled states, over all its element's atoms, and its marks are the means around their 10% and 90% points. Its count includes its share of the bonds, so a formally empty shell has one too.", "Energies are from the valence-band top, and states are counted down to −12 eV, or −17 for Pu 6d and Br 4p. A shell may have gaps between its marks, so its centre is a mean and needn't be a level. Weight in a distant band can pull a mark far out, and the centre too.", "The U lowers the filled states of the shell that it acts on and raises the empty ones, so these figures depend on its size.", "In reality the 5f states of Pu are much changed by spin–orbit coupling and by correlation, which are left out, so their figures are only a rough guide.", "The shares of the highest filled and the lowest empty state are means over any states that are degenerate with them. Those within 0.3 eV can differ, since a flatter band nearby can outweigh that state.", "The rest of the states lies in shells that aren't named, such as most elements' outer s, or in no orbital, as between the atoms. Most metals' empty p shells aren't projected on, so their neighbours' counts and shares take in part of that weight.", "The empty d shell of Ca is projected on for the shares, and not for the counts.", "The d shells of Ca and Pu are wide enough to take in part of the neighbours' states, so their weight in the filled states can be too high.", "These states are calculated without spin–orbit coupling, which would split Br 4p.", "The remaining notes are on the crystal's structure and ground state.", "With spin–orbit coupling a gap in r²SCAN+U is usually too narrow, so it needn't be nearer the real one than the gap without.", "r²SCAN+U can choose the wrong magnetic order, or give one to a crystal that really has none."], "caution": "The crystal's structure or ground state is in some doubt; see the notes after the results.", "values": {"filled_shells": {"Pu 6d": {"electrons_per_atom": 1.8, "centre_eV": null, "lower_mark_eV": null, "upper_mark_eV": -1.6}, "Pu 5f": {"electrons_per_atom": 5.2, "centre_eV": -0.55, "lower_mark_eV": -1.9, "upper_mark_eV": 0.0}, "Br 4p": {"electrons_per_atom": 5.6, "centre_eV": -1.77, "lower_mark_eV": -2.8, "upper_mark_eV": -0.9}}, "shares_within_0.3_eV_of_the_valence_band_top_percent": {"Pu 5f": 84, "Br 4p": 15, "the rest": 1}, "shares_within_0.3_eV_of_the_conduction_band_bottom_percent": {"Pu 5f": 92, "Br 4p": 6, "the rest": 1}, "shares_of_the_highest_filled_state_percent": {"Pu 5f": 98, "Br 4p": 1}, "shares_of_the_lowest_empty_state_percent": {"Pu 5f": 94, "Br 4p": 4, "Ca 3d": 1, "the rest": 1}, "other_spins_edge_below_the_valence_band_top_eV": 0.56, "other_spins_edge_above_the_conduction_band_bottom_eV": 1.72, "top_and_bottom_have_opposite_spins": false}, "structure": {"cell": {"a": 6.616, "b": 8.723, "c": 6.958, "beta": 90.24}, "sites": [["Na", "1a", 0, 0, 0], ["Ca", "2l", 0.5, 0.2394, 0.5], ["Pu", "1b", 0, 0.5, 0], ["Br", "2m", 0.265, 0, 0.3373], ["Br", "2n", 0.263, 0.5, 0.3395], ["Br", "4o", 0.2395, 0.2581, 0.8368]], "relaxed_in": "r²SCAN+U (U = 1 eV on Pu)", "starting_structure": "a calculated one from the Alexandria database"}, "ground_state": {"method": "r²SCAN+U", "program": "dft", "energy_above_hull_meV_per_atom": 20, "magnetic_order": "ferromagnetic", "kind_of_order_is_decided_in_this_method": false}, "notes_on_the_results": {"notes": ["Part of Pu 6d lies far down, among the s bands, which pull its lower mark down to −14.1 eV, and can pull its centre too, which comes out at −4.58 eV, so neither is given as a value.", "The remaining notes are on the crystal's structure and ground state.", "The ground state's moments on plutonium are the spins alone, without the orbital moments that spin–orbit coupling brings. The real moments on plutonium, and their order, may be quite different, or they may vanish.", "The magnetic order is undecided, since the lowest states are too close to rank with confidence.", "An order of the f orbitals strains the crystal by up to 0.2%, which is averaged out in the structure that is given.", "The electrons with a U may settle in several states, and this is the lowest that a search found in this cell."]}, "run_times": {"this_property": ["r²SCAN+U single point with density of states, 2 runs (12 atoms, 48 k-points, 504-point k-mesh for the density of states, spin-polarised): 2.3 to 3.3 min each on 16 vCPUs (Intel Xeon).", "Of these, the runs added for the analysis of the shells (methods run: r²SCAN+U) used 52 vCPU-minutes.", "Of these, the runs added for the analysis of the band edges (methods run: r²SCAN+U) used 37 vCPU-minutes.", "A calculation may also rest on runs that weren't added for it."]}}